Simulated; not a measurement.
{"formula": "PtAu2Ga2Sn2", "space_group": "C2/m", "property": "Bader charges", "method": {"name": "r²SCAN, with Bader's analysis of the density", "program": "our DFT code", "known_error": "In our tests on over 100 crystals, our DFT code's and VASP's mean charges of an element differed by 0.01 e in the median, and by about 0.3 e at most, in perchlorates, where our DFT code's match a calculation with all the electrons."}, "notes": ["A Bader charge is not an oxidation state: in a salt it's usually smaller, and in an alloy it also counts how the atoms share the space.", "Our own script averages the atoms' charges, and gives any maximum of the density on a bond between two like atoms of a non-metal or metalloid to those atoms.", "Electrons between the atoms, as in an electride, count as an atom's unless the density has a maximum there.", "The values leave out spin–orbit coupling."], "values": {"mean_charges_e": {"Pt": -1.07, "Au": -0.72, "Ga": 0.48, "Sn": 0.78}, "mean_basin_volumes_Å3": {"Pt": 22.6, "Au": 23.3, "Ga": 16.6, "Sn": 20.3}}, "structure": {"cell": {"a": 12.794, "b": 3.965, "c": 6.353, "beta": 117.51}, "sites": [["Pt", "2a", 0, 0, 0], ["Au", "4i", 0.2617, 0, 0.3265], ["Ga", "4i", 0.088, 0, 0.4529], ["Sn", "4i", 0.3712, 0, 0.0449]], "relaxed_in": "r²SCAN", "starting_structure": "a calculated one from the Alexandria database"}, "ground_state": {"method": "r²SCAN", "program": "our DFT code", "energy_above_hull_meV_per_atom": 95, "magnetic_order": "none"}, "run_times": {"this_property": ["Our DFT code, r²SCAN single point with Bader charges (7 atoms, 648 k-points): 11 s on 16 vCPUs (AMD EPYC)."]}}